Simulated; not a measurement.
{"film": "amorphous In–Zn oxide (In:Zn = 5:1)", "defect": "one H in an oxygen vacancy", "method": "Plane-wave PAW DFT in VASP 6.6.1, with the potentials In_d, Ga_d_GW, Zn, O and H, at 450 eV, in a periodic amorphous cell of about 72 metal atoms, made self-consistent at the one k-point (¼, ¼, ¼). Each run begins with a rough one in PBEsol, which in a charged cell gives a BRMIX warning, as it starts from neutral atoms. Every run is a single point at a structure that r²SCAN relaxed in our DFT code, in a cell that a learned potential had quenched. A defect's structure is a minimum from a search about one site. It needn't be the lowest there, nor its charge the stable one. The cell has one defect for about 100 O, and a uniform background cancels any charge. Its O are matched to the perfect film's by the least movement, which also names any vacant site, and a distance from the defect is from the nearest of that site and its H. r²SCAN and LAK are meta-GGAs, and HSE06 is a screened hybrid. A hyperfine coupling, as ESR or ENDOR sees it, is between the cell's one unpaired electron and a nucleus, with the atoms at rest, scalar relativity and no spin–orbit coupling. It has an isotropic (Fermi contact) part and a dipolar one, and its principal values include both. The core's polarisation is included for O, and left out for the metals. The nuclear g-factors are 5.586 for ¹H, −0.758 for ¹⁷O, 1.231 for ¹¹⁵In, 1.344 for ⁶⁹Ga and 0.350 for ⁶⁷Zn, from PySCF's table. An atom's spin is that within its own sphere, so the atoms' spins add up to less than one, and H's small sphere holds only about 37% of a neutral H atom's. The spread is the share of the atoms over which the spin lies, by the participation ratio of their spins' sizes. The pattern's standard deviation is that in field of all the ESR lines together, resolved splittings included, from the couplings of all the cell's In, Ga and H, taken as those isotopes, over all directions, at a g of 2 and in a much greater field. It isn't one line's width, and where one nucleus gives most of it, ESR may see separate lines. In, Ga and Zn count as bonded to O within 2.65, 2.35 and 2.5 Å, and to H within 2.45, 2.2 and 2.25, and H to O within 1.3.", "film's_making": "The film is modelled by 7 cubic, periodic and stoichiometric cells of 174 atoms, with no surface and no hydrogen of their own. A learned potential cooled each from a melt, at 30 K/ps from 1,900 to 700 K, at no pressure. Most compositions were cooled more slowly, but those like this one then tend to crystallise. 1 more of this film's cells was dropped for beginning to crystallise. r²SCAN relaxed the cells to zero pressure, though a cube keeps a shear stress of about 1 GPa, and aged them: it put a vacancy (neutral, and +2) or a proton at each O, or a hydride beside each metal atom, relaxed, undid that and relaxed again, and kept any form that was over 0.04 eV lower with no O–O or metal–metal bond. A wider search can still find lower ones. A sputtered or ALD film isn't made so, and its structure may differ.", "known_errors": "Such a form is almost never the stable one, and many sites have none. Of about 2,100, 99% lay over the mean of the two neighbouring charges in HSE06, and a neutral H atom by 1.7 to 3.2 eV. In eight small radicals in r²SCAN, each element's largest principal values were on average within 3% of those of PySCF with all electrons. In another, whose spin lies in a p orbital of O, r²SCAN's isotropic part there was 50% too large, and HSE06's 4%. At a Zn with spin in its d shell, the core's term that is left out can exceed the isotropic coupling. In six defects' cells in r²SCAN, four k-points moved the largest isotropic coupling by at most 3%, though in three the gap closed, so a larger cell, which wasn't tried, might not hold the electron so. LAK's and HSE06's values are at r²SCAN's structure, and would differ at their own. No second code has repeated a film.", "lab_check": "Against the largest principal values at ten nuclei, of interstitial Zn in ZnSe, H in CaF₂, muonium in MgO and the radicals ZnH, GaO and InO, HSE06's median miss was 5%, with eight within 30%, which passes our bars of 15% and three quarters. r²SCAN's was 5%, and LAK's 6%. But the only Ga and In among them, in GaO and InO, were 46 and 68% too small in HSE06, 30 and 44% in r²SCAN, and 10 and 12% in LAK. We found no measured coupling of a vacancy, or in a film.", "series": "Hyperfine couplings: single H atoms in oxygen vacancies in amorphous In–Zn oxide (In:Zn = 5:1)", "cell": {"name": "cell 6, site 133", "atoms_with_no_defect": "In60 Zn12 O102", "side_Å": 13.24, "film's_density_g/cm³": 6.63}, "charge": "0", "hydrogen_is": "H on metal", "metals_about_the_vacant_site_in_the_perfect_film": "In3Zn", "atoms_within_4_Å_of_the_defect_or_described_below,_by_their_numbers_in_this_cell,_xyz_in_Å": "the vacant site: -0.25 -0.05 -0.35; H 173: 0.00 0.00 0.00; Zn 63: -0.21 1.31 1.25; O 75: -1.73 -0.31 -1.78; In 16: 1.27 0.97 -1.39; In 40: 1.07 -1.61 0.94; In 31: -2.18 -0.95 0.09; O 118: 2.40 -0.63 -0.52; O 133: 1.32 -0.04 2.19; O 73: 0.14 2.53 -0.49; O 167: -2.06 0.53 1.60; O 170: -1.10 -2.04 1.53; O 124: 1.17 -0.51 -2.97; In 30: -0.81 -0.95 -3.63; O 154: 2.72 2.19 0.46; Zn 67: -1.61 -0.91 3.06; O 164: 0.67 -3.58 0.19; O 144: 0.34 2.34 2.81; In 49: -0.40 -3.55 -1.75; In 24: 2.71 1.50 2.50; In 46: 2.82 -1.78 -2.21; In 12: -3.35 1.03 -2.62; In 54: -1.65 -4.03 -5.70; In 58: 2.63 -4.22 -0.27; In 32: 1.47 -3.96 -4.47; In 15: -4.18 -2.63 -1.98; O 148: -0.56 -3.03 -4.03", "about_this_form": ["A wider search in r²SCAN has since found a lower form at this site and charge.", "In r²SCAN this form's highest filled level lies over the conduction edge or within 0.3 eV of it, so in a larger cell the band may take its electrons."], "electrons": "one more than O²⁻, OH⁻, H⁻ and H₂ need", "spin's_spread": {"r²SCAN": 0.038, "LAK": 0.035, "HSE06": 0.032}, "atom_with_the_most_spin_in_its_sphere": {"r²SCAN": "In 49", "LAK": "In 49", "HSE06": "In 49"}, "nuclei,_which_are_any_H_and_the_atoms_with_the_most_spin_or_contact_density": [{"nucleus": "¹H of atom 173", "neighbours_(and_how_many_O_each_metal_has)": "Zn at 1.82 Å (4 O), In at 2.11 Å (5 O), In at 2.16 Å (5 O), In at 2.38 Å (4 O); nearest O at 2.50 and 2.54 Å", "spin_in_s,_p_and_d": {"r²SCAN": "0.007 0.000 0.000", "LAK": "0.006 0.000 0.000", "HSE06": "0.006 0.000 0.000"}, "isotropic_coupling_MHz": {"r²SCAN": 27.2, "LAK": 21.7, "HSE06": 21.3}, "principal_values_MHz": {"r²SCAN": [25.8, 26.3, 29.4], "LAK": [20.3, 20.8, 24.1], "HSE06": [19.8, 20.3, 23.9]}}, {"nucleus": "¹¹⁵In of atom 49", "neighbours": "O at 2.05, 2.12, 2.22 and 2.34 Å; nearest metal In at 3.24 Å", "from_the_defect_Å": 3.77, "in_the_perfect_film": "O at 2.03, 2.07, 2.10, 2.18 and 2.26 Å; nearest metal In at 3.21 Å", "moved_from_there_Å": 0.17, "spin_in_s,_p_and_d": {"r²SCAN": "0.133 0.087 0.000", "LAK": "0.145 0.097 -0.004", "HSE06": "0.156 0.086 0.002"}, "isotropic_coupling_MHz": {"r²SCAN": 4160, "LAK": 4354, "HSE06": 4424}, "principal_values_MHz": {"r²SCAN": [4070, 4075, 4335], "LAK": [4255, 4261, 4546], "HSE06": [4329, 4334, 4608]}}, {"nucleus": "¹⁷O of atom 75", "neighbours_(and_how_many_O_each_metal_has)": "In at 2.03 Å (4 O), In at 2.15 Å (5 O), In at 2.26 Å (6 O)", "from_the_defect_Å": 2.08, "in_the_perfect_film": "In at 2.07 Å (5 O), In at 2.17 Å (5 O), In at 2.23 Å (6 O), In at 2.31 Å (7 O)", "moved_from_there_Å": 1.87, "spin_in_s,_p_and_d": {"r²SCAN": "0.004 0.071 0.000", "LAK": "0.005 0.076 0.000", "HSE06": "0.005 0.067 0.000"}, "isotropic_coupling_MHz": {"r²SCAN": -37.8, "LAK": -43.2, "HSE06": -38.8}, "principal_values_MHz": {"r²SCAN": [-24.1, -24.3, -65.1], "LAK": [-29.6, -29.9, -70.2], "HSE06": [-25.1, -25.4, -65.8]}}, {"nucleus": "¹⁷O of atom 148", "neighbours_(and_how_many_O_each_metal_has)": "In at 2.14 Å (5 O), In at 2.23 Å (6 O), In at 2.27 Å (6 O), In at 2.34 Å (4 O)", "from_the_defect_Å": 4.75, "in_the_perfect_film": "In at 2.14 Å (6 O), In at 2.15 Å (7 O), In at 2.19 Å (6 O), In at 2.26 Å (5 O)", "moved_from_there_Å": 0.27, "spin_in_s,_p_and_d": {"r²SCAN": "0.006 0.049 0.000", "LAK": "0.006 0.052 0.000", "HSE06": "0.007 0.049 0.000"}, "isotropic_coupling_MHz": {"r²SCAN": -55.4, "LAK": -57.2, "HSE06": -59.6}, "principal_values_MHz": {"r²SCAN": [-45.7, -46.0, -74.5], "LAK": [-47.7, -47.8, -76.2], "HSE06": [-49.3, -49.8, -79.8]}}, {"nucleus": "¹¹⁵In of atom 15", "neighbours": "O at 2.03, 2.08, 2.13, 2.19 and 2.29 Å; nearest metal In at 3.03 Å", "from_the_defect_Å": 4.98, "in_the_perfect_film": "O at 2.03, 2.12, 2.16, 2.23, 2.24 and 2.35 Å; nearest metal In at 3.07 Å", "moved_from_there_Å": 0.28, "spin_in_s,_p_and_d": {"r²SCAN": "0.001 0.001 0.003", "LAK": "0.000 0.000 0.003", "HSE06": "0.001 0.002 0.003"}, "isotropic_coupling_MHz": {"r²SCAN": 35.1, "LAK": 5.7, "HSE06": 35.3}, "principal_values_MHz": {"r²SCAN": [31.0, 31.8, 42.7], "LAK": [1.7, 2.1, 13.2], "HSE06": [30.7, 31.0, 44.1]}}, {"nucleus": "¹¹⁵In of atom 54", "neighbours": "O at 2.05, 2.21, 2.23, 2.23, 2.33 and 2.52 Å; nearest metal In at 3.11 Å", "from_the_defect_Å": 6.82, "in_the_perfect_film": "O at 2.04, 2.18, 2.19, 2.25, 2.39 and 2.42 Å; nearest metal In at 3.28 Å", "moved_from_there_Å": 0.1, "spin_in_s,_p_and_d": {"r²SCAN": "0.002 0.001 0.001", "LAK": "0.002 0.001 0.001", "HSE06": "0.002 0.001 0.001"}, "isotropic_coupling_MHz": {"r²SCAN": 70.5, "LAK": 54.6, "HSE06": 67.1}, "principal_values_MHz": {"r²SCAN": [68.2, 69.0, 74.2], "LAK": [52.3, 53.0, 58.5], "HSE06": [64.7, 65.4, 71.2]}}, {"nucleus": "¹¹⁵In of atom 58", "neighbours": "O at 2.07, 2.11, 2.11, 2.18, 2.40 and 2.44 Å; nearest metal In at 3.12 Å", "from_the_defect_Å": 4.98, "in_the_perfect_film": "O at 2.08, 2.14, 2.14, 2.22, 2.28 and 2.33 Å; nearest metal In at 3.11 Å", "moved_from_there_Å": 0.12, "spin_in_s,_p_and_d": {"r²SCAN": "0.002 0.001 0.000", "LAK": "0.002 0.001 0.000", "HSE06": "0.002 0.001 0.000"}, "isotropic_coupling_MHz": {"r²SCAN": 69.0, "LAK": 53.5, "HSE06": 63.4}, "principal_values_MHz": {"r²SCAN": [67.6, 67.7, 71.6], "LAK": [52.1, 52.3, 56.2], "HSE06": [61.9, 62.0, 66.4]}}, {"nucleus": "¹¹⁵In of atom 32", "neighbours": "O at 2.15, 2.16, 2.18, 2.20, 2.22 and 2.27 Å; nearest metal In at 3.04 Å", "from_the_defect_Å": 5.94, "in_the_perfect_film": "O at 2.11, 2.14, 2.19, 2.20, 2.20 and 2.28 Å; nearest metal In at 3.07 Å", "moved_from_there_Å": 0.09, "spin_in_s,_p_and_d": {"r²SCAN": "0.002 0.000 0.000", "LAK": "0.001 0.000 0.000", "HSE06": "0.002 0.000 0.000"}, "isotropic_coupling_MHz": {"r²SCAN": 47.7, "LAK": 33.8, "HSE06": 46.1}, "principal_values_MHz": {"r²SCAN": [47.0, 47.4, 48.8], "LAK": [33.1, 33.6, 34.8], "HSE06": [45.2, 45.6, 47.4]}}], "ESR_pattern's_standard_deviation_mT": {"whole": {"r²SCAN": 427.3, "LAK": 447.1, "HSE06": 454.3}, "without_the_nucleus_that_adds_most": {"r²SCAN": 13.7, "LAK": 10.7, "HSE06": 12.6}}, "run_times": ["r²SCAN single point with spin, and hyperfine couplings, in VASP (174 atoms): 1,727 s on 16 vCPUs (Intel Xeon).", "LAK single point with spin, and hyperfine couplings, in VASP (174 atoms): 2,354 s on 16 vCPUs (Intel Xeon).", "HSE06 single point with spin, and hyperfine couplings, in VASP (174 atoms): 3,092 s on 32 vCPUs (AMD EPYC)."]}